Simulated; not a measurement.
{"formula": "Na2ZrTe2Se", "space_group": "C2/m", "property": "Bader charges", "method": {"name": "r²SCAN+rVV10, with Bader's analysis of the density", "program": "our DFT code", "known_error": "In our tests on over 100 crystals, our DFT code's and VASP's mean charges of an element differed by 0.01 e in the median, and by about 0.3 e at most, in perchlorates, where our DFT code's match a calculation with all the electrons."}, "notes": ["A Bader charge is not an oxidation state: in a salt it's usually smaller, and in an alloy it also counts how the atoms share the space.", "Our own script averages the atoms' charges, and gives any maximum of the density on a bond between two like atoms of a non-metal or metalloid to those atoms.", "The values leave out spin–orbit coupling.", "The remaining notes are on the crystal's structure and ground state.", "Without spin–orbit coupling, a narrow gap in r²SCAN+rVV10 of a compound of Sb, Te, Hg or Tl can be too wide as well as too narrow.", "With spin–orbit coupling a gap in r²SCAN+rVV10 is usually too narrow, so it needn't be nearer the real one than the gap without."], "values": {"mean_charges_e": {"Na": 0.85, "Zr": 1.95, "Te": -1.19, "Se": -1.27}, "mean_basin_volumes_Å3": {"Na": 9.8, "Zr": 14.7, "Te": 45.8, "Se": 38.6}}, "structure": {"cell": {"a": 7.343, "b": 12.553, "c": 7.544, "beta": 108.9}, "sites": [["Na", "2a", 0, 0, 0], ["Na", "2d", 0, 0.5, 0.5], ["Na", "4g", 0, 0.3537, 0], ["Zr", "4h", 0, 0.1562, 0.5], ["Te", "8j", 0.2444, 0.1801, 0.266], ["Se", "4i", 0.2097, 0, 0.7171]], "relaxed_in": "r²SCAN+rVV10", "starting_structure": "a calculated one from the Open Quantum Materials Database"}, "ground_state": {"method": "r²SCAN+rVV10", "program": "our DFT code", "energy_above_hull_meV_per_atom": 11, "magnetic_order": "none"}, "run_times": {"this_property": ["Our DFT code, r²SCAN+rVV10 single point with Bader charges (12 atoms, 5×5×5 k-mesh): 19 s on 16 vCPUs (Intel Xeon)."]}}